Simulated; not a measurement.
{"material": "amorphous Al₀.₉B₀.₁O₀.₆N₀.₆ on GaN", "family": "amorphous insulators on GaN and silicon carbide", "design": {"channel": "GaN", "host": "Al", "guest": "B", "share": 0.1, "nitrogen": 0.5}, "what": "one cell of amorphous Al₀.₉B₀.₁O₀.₆N₀.₆", "formula": "Al54B6N36O36", "method": "Quenched from the melt with the learned potential PET-MAD, which also gave the vibrations, and relaxed with its cell in r²SCAN (our DFT code). The gap with vibrations is from one snapshot, so its difference from the gap at rest is noisy. A gap is at Γ. It passes over one filled level for every 20 anions, and up to as many empty ones that are spread over fewer than ten atoms. The optical permittivity is from r²SCAN in VASP.", "check_against_measurements": {"summary": "Barriers for holes were compared with 18 photoemission values from three groups, mostly of simple oxides on GaN. A change of insulator within one group's values was 0.63 eV off, against 1.03 eV for predicting no change, but among the metal oxides alone it was hardly better than predicting no change. Barriers for electrons failed the same check (1.6 eV off, no better than no change), and oxynitrides, the interface's own dipole and the other properties are unchecked.", "properties": {"barrier for holes": {"bar": "missed, with an error in a change of 0.63 eV, where 0.5 was allowed and predicting no change gives 1.03", "least_change_taken_as_resolved": "0.65 eV"}}, "failed": {"barrier for electrons": "an error in a change of 1.63 eV, against a bar of 0.50 and 1.60 for predicting no change"}}, "known_limit": "Against 12 measured cases on GaN and SiC, ten of this method's conduction edges were within about 0.8 eV, as often high as low. MgO's was about 3 eV too low, and that of an oxide of Al and Ti 1.5 eV too high. So a change in the barrier for electrons between insulators was no better than predicting none.", "caveats": ["By our own rule, a cell is partly crystallised if its cations' strongest Bragg peak is over half a perfect crystal's. Glassy ones have 0.15 to 0.4 of it, and some lie between.", "The hybrid's gaps of these glasses can miss those of real films by about 2 eV either way. Silica's is 9.9 eV against a measured 8.9 (Afanas'ev and Stesmans, 2000), and MgO's barriers on GaN are 2.3 eV for holes and 0.1 for electrons, against a measured 1.2 and 2.8 (Supardan and colleagues, 2019)."], "quench_ps": 13.8, "partly_crystallised": false, "gap_ev": {"r2scan": 2.903, "hse06": 3.727, "dielectric_dependent_pbe0": 4.89, "dielectric_dependent_pbe0_with_vibrations": 4.831}, "cations": {"Al": {"anions_around": 4.056, "median_bond_angstrom": 1.837}, "B": {"anions_around": 3.0, "median_bond_angstrom": 1.45}}, "largest_force_left_ev_angstrom": 0.048, "structure_from_learned_potential": {"lattice_angstrom": [[11.716, 0.0, 0.0], [0.0, 11.716, 0.0], [0.0, 0.0, 11.716]], "sites_fractional": [["Al", 0.0769, 0.1256, 0.3645], ["N", 0.9046, 0.5648, 0.6388], ["Al", 0.6597, 0.5407, 0.3483], ["N", 0.5535, 0.8411, 0.4134], ["O", 0.1244, 0.6845, 0.522], ["O", 0.0094, 0.7754, 0.2649], ["Al", 0.1102, 0.3147, 0.5364], ["O", 0.3281, 0.5441, 0.4281], ["O", 0.2077, 0.0087, 0.7022], ["Al", 0.6967, 0.7949, 0.4254], ["B", 0.6555, 0.7219, 0.6662], ["N", 0.5984, 0.2608, 0.2476], ["Al", 0.7094, 0.1882, 0.7831], ["Al", 0.374, 0.475, 0.8731], ["Al", 0.7554, 0.1105, 0.4373], ["Al", 0.8567, 0.3764, 0.4525], ["Al", 0.163, 0.0861, 0.8261], ["N", 0.1175, 0.229, 0.7803], ["N", 0.0708, 0.4055, 0.1486], ["Al", 0.3268, 0.9467, 0.6291], ["O", 0.3679, 0.0663, 0.0877], ["Al", 0.7241, 0.546, 0.0974], ["Al", 0.3926, 0.331, 0.0771], ["Al", 0.0819, 0.4366, 0.298], ["Al", 0.5198, 0.9777, 0.4572], ["N", 0.4471, 0.0317, 0.319], ["O", 0.7217, 0.4388, 0.9884], ["Al", 0.5179, 0.1783, 0.3496], ["N", 0.4747, 0.9663, 0.8751], ["O", 0.8898, 0.5786, 0.8942], ["O", 0.9532, 0.3401, 0.9547], ["Al", 0.2732, 0.276, 0.3187], ["O", 0.8967, 0.6598, 0.3975], ["O", 0.1533, 0.3381, 0.3837], ["B", 0.903, 0.8669, 0.0684], ["N", 0.7233, 0.7264, 0.5633], ["N", 0.199, 0.9102, 0.1539], ["N", 0.1858, 0.4389, 0.591], ["O", 0.4191, 0.5707, 0.6031], ["Al", 0.9319, 0.9335, 0.4627], ["Al", 0.9633, 0.642, 0.0157], ["Al", 0.7541, 0.2316, 0.2499], ["Al", 0.1851, 0.5499, 0.4891], ["O", 0.7547, 0.4899, 0.4589], ["O", 0.8785, 0.9063, 0.7696], ["B", 0.0333, 0.0403, 0.0275], ["Al", 0.1491, 0.8629, 0.0068], ["Al", 0.8467, 0.9699, 0.2384], ["N", 0.6882, 0.6568, 0.7668], ["O", 0.4754, 0.242, 0.9758], ["O", 0.3666, 0.7196, 0.2762], ["N", 0.306, 0.5911, 0.7899], ["O", 0.6708, 0.031, 0.7194], ["N", 0.0916, 0.161, 0.5129], ["B", 0.9496, 0.4544, 0.6482], ["Al", 0.4076, 0.6986, 0.7157], ["Al", 0.1285, 0.7856, 0.6369], ["O", 0.9372, 0.4244, 0.3347], ["O", 0.5286, 0.4, 0.1032], ["N", 0.6793, 0.6943, 0.2803], ["O", 0.2933, 0.1448, 0.8818], ["Al", 0.9992, 0.4697, 0.8899], ["N", 0.801, 0.8384, 0.1398], ["Al", 0.061, 0.9115, 0.2267], ["N", 0.286, 0.3924, 0.9767], ["Al", 0.547, 0.9344, 0.7387], ["Al", 0.8355, 0.6219, 0.7633], ["Al", 0.3154, 0.077, 0.3876], ["N", 0.0818, 0.9849, 0.9223], ["Al", 0.8209, 0.614, 0.5216], ["Al", 0.1857, 0.4831, 0.0642], ["N", 0.2117, 0.1326, 0.285], ["O", 0.7564, 0.0801, 0.2818], ["Al", 0.2845, 0.5916, 0.2882], ["N", 0.6909, 0.4531, 0.2216], ["O", 0.4776, 0.7165, 0.8649], ["N", 0.8551, 0.1673, 0.7424], ["O", 0.8029, 0.2489, 0.3983], ["O", 0.6974, 0.2441, 0.9228], ["N", 0.4683, 0.0031, 0.6148], ["N", 0.5256, 0.5788, 0.4118], ["N", 0.0999, 0.5674, 0.9616], ["Al", 0.9954, 0.8622, 0.8457], ["N", 0.4855, 0.8329, 0.1076], ["Al", 0.5949, 0.6249, 0.8874], ["Al", 0.8286, 0.0212, 0.6934], ["Al", 0.437, 0.9655, 0.1806], ["Al", 0.4216, 0.0994, 0.9421], ["O", 0.6461, 0.6582, 0.0308], ["N", 0.6055, 0.1167, 0.47], ["N", 0.2759, 0.7753, 0.9744], ["O", 0.5245, 0.4831, 0.8919], ["O", 0.9787, 0.4135, 0.7565], ["Al", 0.8957, 0.4379, 0.1912], ["Al", 0.9764, 0.2589, 0.7233], ["N", 0.0453, 0.8952, 0.5579], ["Al", 0.4299, 0.8348, 0.947], ["O", 0.8183, 0.872, 0.3723], ["N", 0.9562, 0.3575, 0.571], ["Al", 0.3246, 0.7467, 0.1267], ["O", 0.2648, 0.9876, 0.4943], ["N", 0.949, 0.9782, 0.101], ["O", 0.5922, 0.2395, 0.7093], ["Al", 0.6471, 0.7737, 0.1349], ["Al", 0.2182, 0.0734, 0.1389], ["O", 0.3808, 0.2219, 0.4114], ["N", 0.9794, 0.7958, 0.0006], ["Al", 0.5085, 0.718, 0.3401], ["O", 0.5496, 0.7875, 0.6776], ["O", 0.3048, 0.7989, 0.653], ["Al", 0.8505, 0.7155, 0.2504], ["N", 0.0916, 0.1405, 0.0702], ["O", 0.8333, 0.0263, 0.5363], ["B", 0.6015, 0.3709, 0.1963], ["Al", 0.0145, 0.273, 0.0852], ["B", 0.4336, 0.562, 0.4836], ["Al", 0.0444, 0.6903, 0.3872], ["Al", 0.1934, 0.6704, 0.8695], ["N", 0.0947, 0.759, 0.7851], ["Al", 0.2485, 0.2874, 0.8458], ["O", 0.3494, 0.3678, 0.7627], ["Al", 0.1296, 0.0249, 0.5707], ["N", 0.9864, 0.0064, 0.3289], ["N", 0.8571, 0.2848, 0.142], ["Al", 0.3035, 0.4805, 0.6738], ["Al", 0.5657, 0.1269, 0.6207], ["N", 0.1366, 0.5731, 0.3382], ["O", 0.3263, 0.35, 0.2072], ["O", 0.2748, 0.5909, 0.1372], ["Al", 0.8094, 0.3156, 0.9946], ["N", 0.8737, 0.5889, 0.139], ["Al", 0.5877, 0.3554, 0.9588]]}, "structure_after_r2scan": {"lattice_angstrom": [[11.556, -0.148, -0.011], [-0.148, 11.792, -0.057], [-0.011, -0.057, 11.757]], "sites_fractional": [["Al", 0.0731, 0.1324, 0.3682], ["N", 0.9058, 0.564, 0.6399], ["Al", 0.6601, 0.5413, 0.3482], ["N", 0.5529, 0.8394, 0.4155], ["O", 0.1239, 0.6862, 0.5189], ["O", 0.0166, 0.7814, 0.2683], ["Al", 0.1078, 0.3171, 0.5344], ["O", 0.3265, 0.5461, 0.4261], ["O", 0.205, 0.0082, 0.7035], ["Al", 0.6967, 0.7955, 0.4298], ["B", 0.6601, 0.7253, 0.668], ["N", 0.6001, 0.259, 0.2456], ["Al", 0.7093, 0.1866, 0.7791], ["Al", 0.3755, 0.4774, 0.8705], ["Al", 0.7541, 0.1064, 0.4374], ["Al", 0.8536, 0.3744, 0.4538], ["Al", 0.1631, 0.0867, 0.8269], ["N", 0.1184, 0.2276, 0.7808], ["N", 0.0805, 0.4021, 0.1467], ["Al", 0.3228, 0.9462, 0.6291], ["O", 0.367, 0.0724, 0.0858], ["Al", 0.722, 0.5499, 0.0955], ["Al", 0.3943, 0.3302, 0.0744], ["Al", 0.0784, 0.4358, 0.2929], ["Al", 0.5127, 0.9748, 0.4529], ["N", 0.4375, 0.0262, 0.3165], ["O", 0.7249, 0.4387, 0.9919], ["Al", 0.5149, 0.1728, 0.3436], ["N", 0.4733, 0.9684, 0.8737], ["O", 0.8893, 0.5786, 0.8971], ["O", 0.9526, 0.3396, 0.955], ["Al", 0.2731, 0.2786, 0.3198], ["O", 0.8962, 0.6592, 0.3964], ["O", 0.1491, 0.3393, 0.3816], ["B", 0.9082, 0.8637, 0.0723], ["N", 0.7279, 0.7277, 0.5649], ["N", 0.2092, 0.9261, 0.1593], ["N", 0.1834, 0.443, 0.5877], ["O", 0.418, 0.5751, 0.602], ["Al", 0.93, 0.932, 0.4636], ["Al", 0.9659, 0.6399, 0.0203], ["Al", 0.7545, 0.2212, 0.2489], ["Al", 0.1827, 0.5523, 0.4866], ["O", 0.7529, 0.4883, 0.4589], ["O", 0.881, 0.9105, 0.7769], ["B", 0.0367, 0.0396, 0.0288], ["Al", 0.1548, 0.864, 0.0171], ["Al", 0.8495, 0.9668, 0.2393], ["N", 0.695, 0.6643, 0.7689], ["O", 0.4779, 0.2449, 0.9733], ["O", 0.3703, 0.7161, 0.272], ["N", 0.3051, 0.5921, 0.7901], ["O", 0.6708, 0.0315, 0.7198], ["N", 0.0931, 0.163, 0.5162], ["B", 0.9495, 0.4545, 0.6496], ["Al", 0.4072, 0.7012, 0.7148], ["Al", 0.1218, 0.784, 0.637], ["O", 0.9333, 0.4228, 0.3344], ["O", 0.5328, 0.4006, 0.1038], ["N", 0.6753, 0.6937, 0.2793], ["O", 0.2969, 0.147, 0.8781], ["Al", 0.9963, 0.4696, 0.892], ["N", 0.8026, 0.8367, 0.1406], ["Al", 0.0694, 0.9187, 0.2339], ["N", 0.2893, 0.3911, 0.9727], ["Al", 0.5456, 0.9358, 0.7371], ["Al", 0.8449, 0.6281, 0.7652], ["Al", 0.3098, 0.0791, 0.3884], ["N", 0.0889, 0.9822, 0.9267], ["Al", 0.822, 0.613, 0.523], ["Al", 0.1889, 0.4784, 0.0603], ["N", 0.2067, 0.1371, 0.2866], ["O", 0.7551, 0.0728, 0.2816], ["Al", 0.2849, 0.5897, 0.2862], ["N", 0.6964, 0.4539, 0.2218], ["O", 0.4785, 0.7199, 0.8654], ["N", 0.8566, 0.1664, 0.7415], ["O", 0.8052, 0.2437, 0.397], ["O", 0.6963, 0.2477, 0.9165], ["N", 0.4673, 0.0004, 0.6131], ["N", 0.5262, 0.5778, 0.4118], ["N", 0.1016, 0.566, 0.964], ["Al", 0.9982, 0.8609, 0.8504], ["N", 0.4811, 0.8306, 0.1058], ["Al", 0.5969, 0.6309, 0.8859], ["Al", 0.8304, 0.02, 0.6952], ["Al", 0.3996, 0.9548, 0.1806], ["Al", 0.4231, 0.1009, 0.9425], ["O", 0.6439, 0.6596, 0.0316], ["N", 0.6017, 0.1142, 0.465], ["N", 0.2754, 0.7717, 0.9792], ["O", 0.5282, 0.487, 0.891], ["O", 0.9798, 0.4147, 0.7576], ["Al", 0.8688, 0.4379, 0.2009], ["Al", 0.9781, 0.2604, 0.7247], ["N", 0.0411, 0.8949, 0.5608], ["Al", 0.4305, 0.8381, 0.9461], ["O", 0.8201, 0.8659, 0.3693], ["N", 0.9536, 0.3575, 0.5722], ["Al", 0.3457, 0.7248, 0.1168], ["O", 0.2602, 0.9891, 0.4952], ["N", 0.9554, 0.9756, 0.105], ["O", 0.5943, 0.2385, 0.7028], ["Al", 0.6452, 0.7759, 0.136], ["Al", 0.2173, 0.0888, 0.1377], ["O", 0.3812, 0.2217, 0.4102], ["N", 0.9857, 0.7935, 0.006], ["Al", 0.5116, 0.7157, 0.3398], ["O", 0.5519, 0.7884, 0.6783], ["O", 0.3016, 0.7995, 0.656], ["Al", 0.8489, 0.7178, 0.2532], ["N", 0.0888, 0.1453, 0.0668], ["O", 0.8281, 0.021, 0.5362], ["B", 0.6049, 0.3679, 0.1956], ["Al", 0.0128, 0.2765, 0.086], ["B", 0.4328, 0.5638, 0.4834], ["Al", 0.046, 0.6905, 0.384], ["Al", 0.1898, 0.6692, 0.8693], ["N", 0.086, 0.752, 0.7838], ["Al", 0.252, 0.2872, 0.8428], ["O", 0.35, 0.3721, 0.7586], ["Al", 0.1267, 0.0269, 0.573], ["N", 0.9859, 0.0086, 0.333], ["N", 0.8539, 0.2834, 0.1423], ["Al", 0.3018, 0.4832, 0.6728], ["Al", 0.563, 0.1264, 0.6151], ["N", 0.135, 0.5737, 0.3343], ["O", 0.3322, 0.3424, 0.2057], ["O", 0.2878, 0.5795, 0.1349], ["Al", 0.8085, 0.3145, 0.9948], ["N", 0.8736, 0.5898, 0.1429], ["Al", 0.5895, 0.3586, 0.9556]]}, "run_times": ["r²SCAN and HSE06 on the channel's crystal in our DFT code (4 atoms): 11 s on 16 vCPUs (Intel Xeon).", "melt, quench and vibrations of the glass with PET-MAD, 6 runs (132 atoms): 3,416 to 4,299 s each on 4 vCPUs (AMD EPYC).", "r²SCAN relaxation of the glass in our DFT code, 6 runs (132 atoms): 157 to 301 s each on 16 vCPUs (AMD EPYC, Intel Xeon).", "levels of the glass in our DFT code, once with HSE06 and twice with dielectric-dependent PBE0, 6 runs (132 atoms): 135 to 300 s each on 16 vCPUs (AMD EPYC, Intel Xeon).", "melt and quench of the insulator on the channel with PET-MAD, 10 runs (316 atoms): 812 to 3,487 s each on 16 vCPUs (AMD EPYC, Intel Xeon).", "r²SCAN relaxation of the stack in our DFT code, 10 runs (406 atoms): 387 to 1,440 s each on 16 vCPUs (AMD EPYC, Intel Xeon)."]}